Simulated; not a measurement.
{"subject": "A substitution in water: the P–O bond of CC[O:2][PH:1](=O)[O-], attacked in water by H₃O⁺ (hydrolysis), with 3 further water molecules", "context": "The etchant is met in acid baths. Clusters and etchants are crossed systematically, so this needn't be a workable etch, and one step's rate isn't a film's etch rate.", "cluster_smiles": "CC[O:2][PH:1](=O)[O-]", "etchant_smiles": "[OH3+:3]", "numbered_atoms": "1 is the centre, 2 leaves it, and 3 or an atom like it attacks. Protons on N, O, S and halogens are free to move, so the names are of the starting forms.", "total_charge": 0, "method": {"search": "A learned potential (OrbMol-v2), with a correction for the solvent that we fitted to DFT, searched at random for the complexes, intermediates and saddles, with protons passing directly or by way of the other molecules. It kept only paths on which the named etchant breaks the named bond, though a water may bind the centre too, and which leave the cluster's other bonds whole. So an attack by another of the molecules, on another bond or on a capping group may be faster. Most of that search ran on a quicker network that we taught to copy the potential, which then refined the lowest. All structures are closed shells, so no path by way of radicals, or of the solid's own electrons and holes, was searched.", "structures_and_vibrations": "B3LYP-D4 in PySCF, in a C-PCM continuum of water with SMD's radii (but at least 2 Å for metals), then converged the lowest candidates, followed each saddle downhill to both its ends by relaxations in short steps, and gave the vibrations, by differences of its forces. Its basis is def2-SVP on H to F, and def2-TZVP on heavier atoms without the main groups' f functions, with diffuse functions on N, chalcogens and halogens. Every structure, vibration and energy here is from DFT or beyond. ", "energies": "Final energies are single points by PySCF, in the def2-TZVPD basis with density fitting, in SMD's continuum of water at 25 °C, with SMD18's radii for Br and I and at least 2 Å for each metal. Elements past Kr have def2's scalar-relativistic core potentials, and there is no other relativity, no spin–orbit coupling and no counterpoise correction. The second continuum is C-PCM, with 1.2 times the van der Waals radii (1.32 Å for H, and at least 2.4 Å for metals) and no surface tensions. The values in a vacuum are on the same structures. There most ions with two or more negative charges don't bind their last electrons, which only the basis holds in. CCSD(T) is a composite estimate of its basis limit in a vacuum, with ωB97M-V's solvation energy added: Hartree–Fock in quadruple zeta, MP2's correlation extrapolated from triple and quadruple zeta (both by PySCF), and Psi4's DLPNO-CCSD(T) less its local MP2 in triple zeta, with its normal cut-offs, but for a tight one on pairs and looser ones on triples. The bases are jun-cc-pV(n+d)Z for H, B to F and Al to Cl, cc-pwCVnZ for the d block, and aug-cc-pwCVnZ less its highest diffuse shell for the heavier p block, with core potentials from Cu on. The d block's outer cores and the heavier p block's d shells are correlated, and other cores are frozen. On 14 small reactions of ours, the local approximation was 0.014 eV (0.6% of their mean size) from canonical CCSD(T) on average, and at most 0.04 eV (3%), and bound every complex a little too weakly.", "charges_and_bond_orders": "Charges, Wiberg's bond orders (both in intrinsic atomic orbitals) and frontier levels are ωB97M-V's in SMD. Atoms are numbered by their lines in that point's own structure, and angles are in degrees.", "free_energies": "A free energy adds to each method's energy the zero-point and thermal terms of a rigid rotor and harmonic oscillator, with Grimme's free-rotor entropy for soft modes, at 1 mol/L. Each state is the lowest arrangement that was found for it, with no symmetry number or entropy of conformers, so values are for one bond. Changes of conformer and of hydrogen bonds, the moves of protons away from an intermediate's centre or within the reactants' and products' complexes, and a metal's uptake of water are all taken to be fast.", "barriers_and_rates": "The barrier is the largest rise in free energy along the path, from the separate reactants, their complex, or any intermediate that is reached before that rise's top. B3LYP-D4, with estimated thermal terms, judges which minima off the path are so reached. But where such a minimum seemed deep enough to raise the barrier, and its way in lay within about 30 kJ/mol of that top, ωB97M-V at 25 °C settles it for all methods. Every method's barrier is along the path that is lowest by ωB97M-V, which needn't be its own lowest. Rates are Eyring's, with no tunnelling or recrossing. The continuum is that of pure water at 25 °C at every temperature, which is a rough stand-in for a hot or concentrated bath, and its own entropy is counted in the energy. Bringing molecules together costs a gas's entropy here, so a barrier from the separate reactants probably grows too fast with temperature, by roughly 15 kJ/mol in 100 K, and these rates give no reliable activation energy."}, "known_errors": "These calculations missed their check against measurements, in every method. On 31 measured rates of molecules in water, ωB97M-V's barriers are 13 kJ/mol (17%) off on average, which is over a hundredfold in rate. It orders 49 of 53 clearly different pairs of molecules' rates rightly, but its differences are about as far off as the measured ones are large. Against 19 etch rates of Si, Ge and their compounds, each taken as one site's barrier, it's 27 kJ/mol (30%) off, and orders only 16 of 21 clear pairs rightly, so it doesn't predict selectivities. Its 22 activation energies are 30 kJ/mol (51%) too low on average. No molecule tested an oxidation, fluoride's attack on Si, or any bond of Si or Ge but Si–O, and nothing tested HfO₂, ZrO₂, a low-k film or any III–V compound but AlN. For 11 hydrolyses on phosphorus, ωB97M-V's barriers are 12 kJ/mol (12%) off on average. Water's own path also runs in such a bath, so a barrier above water's doesn't mean that this etchant slows the step. In our own tests, three new searches in place of the one, with an earlier and less thorough way of following them up, moved 102 barriers by 4 kJ/mol (6%) on average, 13 of them by over 10, and by at most 26. Converging and vibrating the structures again in a triple-zeta basis on every atom moved 21 smaller cases' barriers by 1.2 kJ/mol (1.4%) on average, and by at most 4. The forces leave out the grid's response. Adding it, on a finer grid, moved 34 structures' free energies by 0.3 kJ/mol on average (0.4% of a typical barrier), and by at most 3.", "separate_reactants": {"about": "The zero of every level is the cluster alone at 1 mol/L, and the etchant together with its waters at 1 mol/L, each in the continuum.", "cluster": {"centre": "P4", "centre's_charge": 1.96, "centre's_neighbours": [{"atoms": "P4–O3", "group": "O(C), which leaves", "length_ang": 1.625, "bond_order": 0.68, "charge": -0.75, "hydrogen_bonds_accepted": 0}, {"atoms": "P4–O5", "group": "O", "length_ang": 1.503, "bond_order": 1.09, "charge": -1.15, "hydrogen_bonds_accepted": 0, "angle_from_the_leaving_atom": 110}, {"atoms": "P4–O6", "group": "O", "length_ang": 1.501, "bond_order": 1.09, "charge": -1.15, "hydrogen_bonds_accepted": 0, "angle_from_the_leaving_atom": 106}, {"atoms": "P4–H12", "group": "H", "length_ang": 1.407, "bond_order": 0.78, "charge": -0.18, "angle_from_the_leaving_atom": 102}], "highest_filled_eV": -10.145, "lowest_empty_eV": 1.295}, "etchant_with_its_waters": {"molecules": "H₃O⁺ + 3 H₂O", "highest_filled_eV": -12.24, "imaginary_modes_counted_as_real_per_cm": ["30i"]}}, "mechanism": "direct: no adduct of the new group was found to lie on the path", "lowest_path_found": [{"point": "the reactants' complex", "molecules": "C₂H₆PO₃⁻ + H₃O⁺ + 3 H₂O", "free_energy_at_25_C_kJ_per_mol": {"ωB97M-V": 1.3, "PBE0-D3(BJ)": -7.9, "r²SCAN-D4": -9.5, "LC-ωPBE-D3(BJ)": 1.5, "CCSD(T)": 2.7, "ωB97M-V in C-PCM": -14.6}, "energy_without_thermal_terms_by_ωB97M-V_kJ_per_mol": -67.8, "centre": "P4", "centre's_charge": 1.95, "centre's_neighbours": [{"atoms": "P4–O3", "group": "O(C), which leaves", "length_ang": 1.625, "bond_order": 0.68, "charge": -0.72, "hydrogen_bonds_accepted": 1}, {"atoms": "P4–O5", "group": "O", "length_ang": 1.503, "bond_order": 1.07, "charge": -1.07, "hydrogen_bonds_accepted": 1, "angle_from_the_leaving_atom": 106}, {"atoms": "P4–O6", "group": "O", "length_ang": 1.506, "bond_order": 1.07, "charge": -1.07, "hydrogen_bonds_accepted": 1, "angle_from_the_leaving_atom": 110}, {"atoms": "P4–H16", "group": "H", "length_ang": 1.402, "bond_order": 0.8, "charge": -0.14, "angle_from_the_leaving_atom": 102}]}, {"point": "saddle 1", "what": "Between the two ends of its descents, P4–O7 forms, P4–O3 breaks, H18 moves from O7 to O8 and H19 moves from O10 to O3.", "unstable_mode_per_cm": "192i", "that_mode_mostly_changes": ["O3–P4", "P4–O7"], "free_energy_at_25_C_kJ_per_mol": {"ωB97M-V": 103.2, "PBE0-D3(BJ)": 105.2, "r²SCAN-D4": 98.5, "LC-ωPBE-D3(BJ)": 113.6, "CCSD(T)": 108.3, "ωB97M-V in C-PCM": 85.6}, "energy_without_thermal_terms_by_ωB97M-V_kJ_per_mol": 35.1, "centre": "P4", "centre's_charge": 1.91, "centre's_neighbours": [{"atoms": "P4–O3", "group": "OH(C), which leaves", "length_ang": 2.138, "bond_order": 0.23, "charge": -0.6, "hydrogen_bonds_accepted": 0}, {"atoms": "P4–O5", "group": "O", "length_ang": 1.481, "bond_order": 1.19, "charge": -1.07, "hydrogen_bonds_accepted": 0, "angle_from_the_leaving_atom": 95}, {"atoms": "P4–O6", "group": "O", "length_ang": 1.491, "bond_order": 1.11, "charge": -1.04, "hydrogen_bonds_accepted": 1, "angle_from_the_leaving_atom": 91}, {"atoms": "P4–O7", "group": "OH₂", "length_ang": 2.056, "bond_order": 0.28, "charge": -0.72, "hydrogen_bonds_accepted": 0, "angle_from_the_leaving_atom": 165}, {"atoms": "P4–H16", "group": "H", "length_ang": 1.388, "bond_order": 0.81, "charge": -0.1, "angle_from_the_leaving_atom": 81}]}, {"point": "the products' complex", "molecules": "H₃PO₃ + C₂H₆O + 3 H₂O", "free_energy_at_25_C_kJ_per_mol": {"ωB97M-V": -12.2, "PBE0-D3(BJ)": -20.0, "r²SCAN-D4": -18.8, "LC-ωPBE-D3(BJ)": -11.9, "CCSD(T)": -10.6, "ωB97M-V in C-PCM": -40.9}, "energy_without_thermal_terms_by_ωB97M-V_kJ_per_mol": -75.6, "centre": "P4", "centre's_charge": 1.97, "centre's_neighbours": [{"atoms": "P4–O3", "group": "OH(C), which leaves", "length_ang": 3.552, "bond_order": 0, "charge": -0.59, "hydrogen_bonds_accepted": 1}, {"atoms": "P4–O5", "group": "O", "length_ang": 1.495, "bond_order": 1.12, "charge": -1.05, "hydrogen_bonds_accepted": 1}, {"atoms": "P4–O6", "group": "OH", "length_ang": 1.572, "bond_order": 0.82, "charge": -0.9, "hydrogen_bonds_accepted": 0}, {"atoms": "P4–O10", "group": "OH", "length_ang": 1.568, "bond_order": 0.84, "charge": -0.9, "hydrogen_bonds_accepted": 0}, {"atoms": "P4–H16", "group": "H", "length_ang": 1.392, "bond_order": 0.83, "charge": -0.1}]}], "barrier": {"at_25_C_kJ_per_mol": {"ωB97M-V": 103.2, "PBE0-D3(BJ)": 113.1, "r²SCAN-D4": 108.0, "LC-ωPBE-D3(BJ)": 113.6, "CCSD(T)": 108.3, "ωB97M-V in C-PCM": 100.2}, "range_over_the_methods_kJ_per_mol": 13.4, "that_range_as_percent_of_ωB97M-V's_barrier": 13, "by_ωB97M-V_it_runs": "from the separate reactants to saddle 1", "its_parts_by_ωB97M-V_kJ_per_mol": {"energy_in_a_vacuum": -423.9, "the_continuum": 458.9, "zero_point_energy": 12.5, "thermal_enthalpy": -2.9, "minus_T_times_entropy": 58.5}, "the_same_rise_by_the_structures'_B3LYP-D4_kJ_per_mol": 104.8}, "rates": [{"celsius": 25, "barrier_by_ωB97M-V_kJ_per_mol": 103.2, "log10_of_the_rate_per_second_with_1_mol_per_L_of_etchant": {"ωB97M-V": -5.3, "PBE0-D3(BJ)": -7.0, "r²SCAN-D4": -6.1, "LC-ωPBE-D3(BJ)": -7.1, "CCSD(T)": -6.2, "ωB97M-V in C-PCM": -4.8}, "log10_of_the_dilute_rate_constant_from_the_separate_reactants_by_ωB97M-V_L_per_mol_s": -5.3}, {"celsius": 80, "barrier_by_ωB97M-V_kJ_per_mol": 113.6, "log10_of_the_rate_per_second_with_1_mol_per_L_of_etchant": {"ωB97M-V": -3.9, "PBE0-D3(BJ)": -4.2, "r²SCAN-D4": -3.2, "LC-ωPBE-D3(BJ)": -5.5, "CCSD(T)": -4.7, "ωB97M-V in C-PCM": -1.9}}, {"celsius": 160, "barrier_by_ωB97M-V_kJ_per_mol": 128.4, "log10_of_the_rate_per_second_with_1_mol_per_L_of_etchant": {"ωB97M-V": -2.5, "PBE0-D3(BJ)": -2.8, "r²SCAN-D4": -2.0, "LC-ωPBE-D3(BJ)": -3.8, "CCSD(T)": -3.1, "ωB97M-V in C-PCM": -0.4}}], "net_reaction": {"about": "That bond's reaction with the neutral reagent, between separate molecules in the continuum with no explicit water, each at 1 mol/L but for water, which is pure. Against eight measured equilibria, ωB97M-V's net reactions are 28 kJ/mol (109%) too favourable for the four in which HF replaces a borate's OH, and 6 (47%) off on average for the rest.", "smiles": "CCO[PH](=O)[O-] + O >> CCO + O=[PH]([O-])O", "free_energy_at_25_C_kJ_per_mol": {"ωB97M-V": -3.5, "PBE0-D3(BJ)": -4.9, "r²SCAN-D4": -3.6, "LC-ωPBE-D3(BJ)": -3.6, "CCSD(T)": -1.5, "ωB97M-V in C-PCM": -5.5}, "energy_without_thermal_terms_by_ωB97M-V_kJ_per_mol": 8.6}, "other_saddles_or_held_points": {"about": "These are the structures' own B3LYP-D4 energies, with no thermal terms, above the reactants' complex. None is on the paths above.", "list": [{"between": ["the products' complex", "an adduct"], "is_a_saddle": true, "energy_kJ_per_mol": 134.0, "changing_bonds_ang": ["O–P 1.83", "O–H 1.54", "O–H 1.43", "O–H 1.06", "O–H 1.17", "O–H 1.26", "O–H 1.03"]}, {"between": ["the reactants' complex", "an adduct"], "is_a_saddle": true, "energy_kJ_per_mol": 140.5, "changing_bonds_ang": ["O–H 1.45", "O–H 1.05", "O–H 1.18", "O–H 1.61", "O–H 1.25"]}]}, "starts_in_the_search": 9096, "series": ["CC[O:2][PH:1](=O)[O-] with each etchant"], "structures_ang": {"the separate cluster": ["C -0.175 1.719 -0.785", "C -0.513 0.439 -0.050", "O 0.705 -0.298 0.190", "P 0.641 -1.819 0.757", "O -0.279 -1.889 1.944", "O 2.067 -2.263 0.904", "H 0.297 1.505 -1.757", "H 0.512 2.343 -0.191", "H -1.095 2.297 -0.967", "H -1.202 -0.186 -0.644", "H -0.997 0.652 0.917", "H 0.039 -2.501 -0.317"], "the reactants' complex": ["C -2.496 2.076 0.662", "C -1.030 1.823 0.933", "O -0.419 1.258 -0.259", "P 1.195 1.318 -0.443", "O 1.486 0.649 -1.757", "O 1.868 0.803 0.801", "O -1.643 -1.142 -0.936", "O 2.053 -1.938 -1.924", "O 1.055 -1.465 1.921", "O 0.311 -2.653 -0.207", "H -2.628 2.796 -0.160", "H -3.017 1.142 0.401", "H -2.968 2.491 1.566", "H -0.507 2.759 1.186", "H -0.887 1.112 1.761", "H 1.432 2.696 -0.544", "H -1.804 -1.182 -1.891", "H -1.256 -0.251 -0.774", "H -0.502 -2.107 -0.511", "H 1.908 -0.948 -1.874", "H 2.969 -2.085 -1.641", "H 1.813 -1.886 2.355", "H 1.398 -0.603 1.545", "H 1.053 -2.435 -0.894", "H 0.618 -2.228 0.685"], "saddle 1": ["C -0.191 3.708 -0.341", "C 0.330 2.377 -0.844", "O 0.438 1.430 0.243", "P -1.140 0.006 0.469", "O -2.204 1.025 0.614", "O -0.413 -0.661 1.585", "O -2.433 -1.577 0.239", "O -0.910 -3.615 -0.442", "O 1.362 -2.457 0.658", "O 2.568 -0.101 -0.219", "H -1.191 3.602 0.106", "H -0.263 4.417 -1.181", "H 0.488 4.135 0.414", "H 1.329 2.486 -1.291", "H -0.337 1.953 -1.614", "H -0.741 -0.308 -0.823", "H -3.082 -1.416 -0.467", "H -1.913 -2.402 -0.026", "H 1.265 0.879 0.112", "H -0.033 -3.340 -0.078", "H -1.123 -4.449 0.004", "H 0.743 -1.845 1.135", "H 1.824 -2.961 1.346", "H 3.338 0.115 0.330", "H 2.287 -1.000 0.071"], "the products' complex": ["C -1.540 -1.326 2.536", "C -0.627 -0.205 2.071", "O -1.137 0.449 0.895", "P 1.681 2.062 -0.546", "O 2.347 0.842 0.005", "O 1.508 2.056 -2.108", "O -0.408 0.695 -3.133", "O -0.832 -1.190 -1.234", "O 1.729 -1.717 -0.650", "O 0.292 2.379 0.109", "H -1.630 -2.106 1.762", "H -2.547 -0.946 2.769", "H -1.127 -1.793 3.444", "H -0.540 0.578 2.839", "H 0.387 -0.586 1.862", "H 2.427 3.218 -0.337", "H 0.735 1.505 -2.508", "H -1.201 1.247 -3.211", "H -0.644 -0.019 -2.485", "H -1.367 -1.982 -1.391", "H 0.092 -1.506 -1.028", "H 1.985 -0.794 -0.393", "H 1.838 -2.243 0.156", "H -1.133 -0.192 0.138", "H -0.286 1.575 0.437"]}, "run_times": ["search by a learned potential (OrbMol-v2) plus a model of solvation (25 atoms): 708 s on 32 vCPUs (AMD EPYC).", "convergence of saddles, with the descents to their ends, by B3LYP-D4 in C-PCM water, in PySCF, 3 runs (25 atoms): 469 to 953 s each on 8 vCPUs (AMD EPYC).", "relaxation of the lowest candidates by B3LYP-D4 in C-PCM water, in PySCF, 3 runs (25 atoms): 132 to 470 s each on 8 vCPUs (AMD EPYC).", "vibrations by B3LYP-D4 in C-PCM water, in PySCF, 3 runs (25 atoms): 349 to 871 s each on 16 vCPUs (AMD EPYC).", "def2-TZVPD single points in PySCF, in four functionals in SMD water, and in ωB97M-V also in C-PCM and a vacuum, 11 runs (3 to 25 atoms): 18 to 964 s each on 4 vCPUs (AMD EPYC, Intel Xeon).", "search by a learned potential (OrbMol-v2) plus a model of solvation, 3 runs (12 to 13 atoms): 100 to 310 s each on 16 vCPUs (AMD EPYC, Intel Xeon).", "relaxation of the lowest candidates by B3LYP-D4 in C-PCM water, in PySCF, 5 runs (3 to 13 atoms): 17 to 145 s each on 4 vCPUs (AMD EPYC).", "vibrations by B3LYP-D4 in C-PCM water, in PySCF, 5 runs (3 to 13 atoms): 7 to 220 s each on 4 vCPUs (AMD EPYC, Intel Xeon).", "search by a learned potential (OrbMol-v2) plus a model of solvation, 3 runs (3 to 9 atoms): 10 to 21 s each on 4 vCPUs (AMD EPYC)."]}